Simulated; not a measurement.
{"formula": "KAsClF3", "space_group": "P-1", "property": "refractive index and optical absorption", "method": {"name": "r²SCAN by independent particles, moved to HSE06's gap, without excitons, local fields, phonons or spin–orbit coupling", "program": "dft", "known_error": "In our tests on 54 crystals with direct gaps over 1.2 eV, it missed the refractive index measured below the gap by 3% on average, while Abbe numbers were about a quarter too high, and absorption near the edge was often only half the measured."}, "notes": ["Local fields, which are strong in a molecule or a molecular ion, would lower the index most along its bonds, and can halve the birefringence.", "The onsets rest on HSE06's gap, which is too narrow in such halides, and leave out excitons, which lower a real edge and so take back part of that error. In our tests on five, that gap lay from 1.5 eV under the measured edge of absorption to 0.3 above it.", "Coordinates of k are in the reciprocal axes of the conventional cell.", "The remaining notes are on the crystal's structure and ground state.", "The gap of a halide in r²SCAN is typically 25 to 35% too narrow, by our tests."], "values": {"refractive_index_at_long_wavelengths": 1.65, "electronic_permittivity": 2.73, "refractive_index_at_589_nm": 1.68, "refractive_index_at_589_nm_by_polarisation": {"at 50° from a": 1.57, "at 31° from c": 1.72, "at 12° from b": 1.74}, "birefringence_at_long_wavelengths": 0.143, "birefringence_at_589_nm": 0.161, "abbe_number": 34, "onset_of_direct_absorption_at_1_per_μm_eV": 5.89, "onset_above_band_gap_eV": 0.12, "onset_of_direct_absorption_at_10_per_μm_eV": 5.89, "direct_absorption_at_589_nm_per_μm": 0, "efficiency_of_an_ideal_solar_cell_0.5_μm_thick_by_direct_absorption_percent": 0.0}, "structure": {"cell": {"a": 4.546, "b": 7.243, "c": 8.028, "alpha": 111.26, "beta": 99.49, "gamma": 104.8}, "sites": [["K", "2i", 0.036, 0.3375, 0.1893], ["As", "2i", 0.3335, 0.1578, 0.7118], ["Cl", "2i", 0.4339, 0.7655, 0.5794], ["F", "2i", 0.2665, 0.1187, 0.9125], ["F", "2i", 0.2551, 0.7503, 0.1815], ["F", "2i", 0.35, 0.4262, 0.8087]], "relaxed_in": "r²SCAN", "starting_structure": "a calculated one from the Open Quantum Materials Database"}, "ground_state": {"method": "r²SCAN", "program": "dft", "energy_above_hull_meV_per_atom": 0, "magnetic_order": "none"}, "notes_on_the_results": {"notes": ["Every transition is moved up by 0.83 eV, which makes the least direct gap 5.89 eV, as in HSE06. The band gap in HSE06 is 5.77 eV, and without phonons nothing is absorbed between the two.", "The transition across r²SCAN's least direct gap, at a point near k = (0.44, 0.33, −0.53), is weak: its Kane energy 2|p|²/m is 0.98 eV, as a mean over polarisations. The first transition at that point whose mean Kane energy is 1 eV or more lies 0.72 eV higher. But absorption is strong just above that gap, so the transition across the least direct gap doesn't describe the edge.", "Some polarisation reaches 1 per μm at 5.89 eV, and at 6.02 eV all of them do, a spread of 0.13 eV. The first polarisation lies at 30° from a and the last at 56° from c, 90° apart.", "Up to 13 eV, the mean ε₂, smoothed by 0.1 eV, has peaks of 4.2 at 6.9 eV, 1.9 at 8.4 eV and 2.7 at 12.2 eV."]}, "run_times": {"this_property": ["HSE06 single point with band energies (12 atoms, 36 k-points, bands at 9 k-points): 21 s on 16 vCPUs (Intel Xeon).", "r²SCAN single point with independent-particle optics (12 atoms, 96 k-points, 48-point k-mesh for the optics, 97 bands, k·p interpolation between the k-points): 51 s on 4 vCPUs (Intel Xeon).", "r²SCAN single point with independent-particle optics (12 atoms, 96 k-points, 1 k-point for the optics, 27 empty bands): 28 s on 4 vCPUs (Intel Xeon).", "Together these used 11 vCPU-minutes."]}}